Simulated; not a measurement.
{"formula": "Co5Zn3", "space_group": "Cmmm", "property": "orbital make-up of the electronic states", "method": {"name": "r²SCAN, with Löwdin's projections of the states", "program": "our DFT code", "known_error": "In our tests on 61 crystals, our DFT code and VASP agreed within 0.05 eV on a centre and 1 point on a share nine times in ten, but another choice of orbitals often changes a share by 10 to 60% of itself, and typically moves a centre by 0.1 eV, or by 0.3 for an early metal's d and 0.7 for a metal's p."}, "notes": ["Our DFT code projects the states on free atoms' orbitals, made orthogonal by Löwdin's method, and our own script averages over energy, so counts and shares are approximate.", "A shell's centre is the mean energy of the middle 80% of its filled states, over all its element's atoms, and its marks are the means around their 10% and 90% points. Its count includes its share of the bonds, so a formally empty shell has one too.", "In our tests against measurement (in arXiv:1505.05245 and arXiv:2007.11150), r²SCAN put the d states of Zn and Cd 1.6 to 3.2 eV too high.", "Energies are from the Fermi level, and states are counted down to −12 eV, or −17 for Zn 3d. A shell may have gaps between its marks, so its centre is a mean and needn't be a level. Weight in a distant band can pull a mark far out, and the centre too.", "Densities of states are of both spins, and are converged to about 5%, except beside narrow peaks and in dips. Those at the Fermi level are averaged over about 0.1 eV, so beside a steep edge they take in its tail.", "The rest of the states lies in shells that aren't named, such as most elements' outer s, or in no orbital, as between the atoms. Most metals' empty p shells aren't projected on, so their neighbours' counts and shares take in part of that weight.", "The remaining notes are on the crystal's structure and ground state.", "r²SCAN puts the magnetic metals Cr, Fe and Co too low in energy beside many of their compounds, so one that has been made can seem unstable, most of all where that element is among its competing phases.", "r²SCAN can give a metal moments that are too large, or that the real one lacks, and can choose the wrong order."], "values": {"filled_shells": {"Co 3d": {"electrons_per_atom": 7.8, "centre_eV": -2.79, "lower_mark_eV": -4.7, "upper_mark_eV": -1.0}, "Zn 3d": {"electrons_per_atom": 10.0, "centre_eV": -7.79, "lower_mark_eV": -8.3, "upper_mark_eV": -7.1}}, "states_at_the_fermi_level_per_eV_per_atom": 0.45, "mean_states_per_eV_per_atom_in_ranges_from_the_fermi_level": {"−1.5 to 0 eV": 0.63, "−0.3 to 0 eV": 0.53, "0 to 0.3 eV": 0.79, "0 to 1.5 eV": 0.83}, "shares_at_the_fermi_level_percent": {"Co 3d": 75, "Zn 3d": 1, "the rest": 24}, "states_at_the_fermi_level_per_eV_per_atom_of_its_element": {"Co 3d": 0.55, "Zn 3d": 0.009}}, "structure": {"cell": {"a": 7.472, "b": 6.98, "c": 3.61}, "sites": [["Co", "2a", 0, 0, 0], ["Co", "4e", 0.25, 0.25, 0], ["Co", "4h", 0.2432, 0, 0.5], ["Zn", "2b", 0.5, 0, 0], ["Zn", "4j", 0, 0.2476, 0.5]], "relaxed_in": "r²SCAN", "starting_structure": "a calculated one from the Alexandria database"}, "ground_state": {"method": "r²SCAN", "program": "our DFT code", "energy_above_hull_meV_per_atom": 89, "magnetic_order": "ferromagnetic"}, "notes_on_the_results": {"notes": ["Within 1.5 eV of the Fermi level the density of states, per eV and atom and averaged over about 0.1 eV, is highest (1.20) at +0.35 eV. It stays above half of that from +0.08 to +1.18 eV. Within 1.5 eV of the Fermi level it is lowest (0.37) at the upper end of that range.", "The remaining notes are on the crystal's structure and ground state.", "The search of magnetic orders also led to another form, with space group Cmmm and 11.78 Å³ per atom, which is 18 meV per atom lower, and which the energy above the hull doesn't count."]}, "run_times": {"this_property": ["Our DFT code, r²SCAN single point with density of states (8 atoms, 490 k-points, 3,042-point k-mesh for the density of states, spin-polarised): 54 s on 16 vCPUs (AMD EPYC)."]}}